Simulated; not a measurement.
{"formula": "Ba(ClO4)2·3H2O", "space_group": "P6_3/m", "property": "relaxed structure and formation energy", "method": {"name": "r²SCAN", "program": "dft", "known_error": "On oxides and halides in our tests, it missed measured formation enthalpies by 0.07 eV per atom and volumes by 1% on average. Its competing phases and elements may have used any of our builds. Put on one zero, their energies agreed within 0.13 meV per atom in nine of ten, but about one magnetic run in fifty ended in another state."}, "notes": ["The hull is built from a list of measured and predicted phases of these elements, in the same method. Most of those were relaxed by a learned potential and then loosely by DFT, which in a few left the potential's cell as it was.", "The formation energy leaves out zero-point energy, which matters with so much hydrogen.", "A label such as H1 counts that element's sites, in the structure's order.", "The formation energy is relative to bcc Ba, H₂ molecules, Cl₂ molecules and O₂ molecules.", "Our list of phases has no other structure of this formula, so none was compared.", "The gap in r²SCAN is typically 20 to 30% too narrow, by our tests."], "structure": {"cell": {"a": 7.257, "c": 9.651}, "sites": [["Ba", "2b", 0, 0, 0], ["H", "6h", 0.0427, 0.3108, 0.25], ["H", "6h", 0.3991, 0.2004, 0.25], ["Cl", "4f", "1/3", "2/3", 0.0329], ["O", "4f", "1/3", "2/3", 0.6167], ["O", "6h", 0.2541, 0.0831, 0.25], ["O", "12i", 0.1762, 0.718, 0.0833]], "relaxed_in": "r²SCAN", "before_relaxation": {"source": "a measured one from the Crystallography Open Database", "space_group": "P6_3/m", "cell": {"a": 7.277, "c": 9.656}, "sites": [["Ba", "2b", 0, 0, 0], ["H", "6h", 0.016, 0.326, 0.25], ["H", "6h", 0.361, 0.201, 0.25], ["Cl", "4f", "1/3", "2/3", 0.0341], ["O", "4f", "1/3", "2/3", 0.6132], ["O", "6h", 0.2562, 0.0876, 0.25], ["O", "12i", 0.1811, 0.7219, 0.0838]]}}, "values": {"formation_energy_eV_per_atom": -0.882, "energy_above_hull_meV_per_atom": 47, "cohesive_energy_eV_per_atom": 3.38, "band_gap_eV": 6.44, "gap_is_direct": false, "least_direct_gap_eV": 6.48, "density_g_per_cm3": 2.94, "volume_Å3_per_atom": 11.0, "magnetic_order": "none", "dimensions_of_bonding": 3, "is_polar": false, "nearest_neighbours_Å": {"H–O": 0.97, "Cl–O": 1.44, "Ba–O": 2.91}, "neighbours": {"Ba": "12 O (6 at 2.91 and 6 at 3.01 Å) [BaO₁₂ icosahedron]", "H1 and H2": "1 O at 0.97 Å, facing 2 O at 2.12 to 2.21 Å (O–H···O 127 to 138°)", "Cl": "4 O (1 at 1.44 and 3 at 1.45 Å)", "O1": "1 Cl at 1.44 Å", "O2": "2 H at 0.97 Å (104° apart) and 2 Ba at 2.91 Å (Ba–O–Ba 112°)", "O3": "1 Cl at 1.45 Å and 1 Ba at 3.01 Å"}, "lowest_mixture_of_other_formulas": [{"formula": "BaCl2·2H2O", "space_group": "P2_1/c", "share_of_atoms": 0.45, "formation_energy_eV_per_atom": -1.691, "structure_is_from": "the Materials Project"}, {"formula": "O2", "space_group": "C2/m", "share_of_atoms": 0.4, "formation_energy_eV_per_atom": -0.028, "structure_is_from": "the Materials Project"}, {"formula": "H2O", "space_group": "Cmc2_1", "share_of_atoms": 0.15, "formation_energy_eV_per_atom": -1.045, "structure_is_from": "the Materials Project"}], "energy_above_that_mixture_meV_per_atom": 47}, "measured": ["Measured at an unlisted temperature: a = 7.277 Å and c = 9.656 Å (Acta Crystallographica C 44, 1873, 1988; COD 2020183). The relaxed volume is 0.6% smaller. In the measured cell, the relaxed fractional coordinates put every atom but H within 0.04 Å of its measured place, and every H within 0.28 Å. A measured place of H is often rough, above all where it was found with X-rays, which hardly see H and put it too near the atom that it is bonded to.", "Measured: density 2.87 g/cm³.", "Measured: formation enthalpy -1696 kJ/mol for Ba(ClO4)2(H2O)3, or -0.8789 eV/atom (298 K).", "Measured: formation enthalpy -404.3 kcal/mol for Ba(ClO4)2(H2O)3, or -0.8766 eV/atom (298 K).", "Measured: formation enthalpy -404.3 kcal/mol for Ba(ClO4)2(H2O)3 (298 K).", "Measured: volume 11.07 Å³/atom (diffraction)."], "notes_on_the_results": {"notes": ["DFT reaches this structure both by itself and after a learned potential has taken the relaxation's first steps. No distortion of lower symmetry was looked for, except any that an order of spins or orbitals brings, so the crystal may be unstable against one.", "Through its 12 O, Ba shares faces with 2 Ba, and corners with 6 Cl. Through its 4 O, Cl shares corners with 3 Ba.", "The relaxed crystal is itself among the listed phases, one from the Materials Project, and the Materials Project or the COD lists a sample in its space group.", "No moments survive from a start with parallel spins.", "The band gap is indirect, from M to Γ. The least direct gap lies at Γ."]}, "run_times": {"relaxation_and_ground_state": ["The learned potential PET-MAD, first guess at the structure, which DFT may not use (40 atoms): 19 s on 4 vCPUs (AMD EPYC).", "r²SCAN single point, 3 runs (40 atoms): from 8 s (100 k-points) to 12 s (48 k-points, spin-polarised) on 16 vCPUs (AMD EPYC), summing to 31 s.", "r²SCAN relaxation, 2 runs (40 atoms, 7 steps): 12 s (18 k-points) and 13 s (48 k-points) on 16 vCPUs (AMD EPYC).", "r²SCAN single point with band energies, 2 runs (40 atoms, 48 k-points): 7 s (bands at 10 k-points) and 14 s (bands at 39 k-points) on 16 vCPUs (AMD EPYC).", "Together these used 22 vCPU-minutes."]}}